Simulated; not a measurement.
{"material": "amorphous SiO₂/largely crystalline HfO₂ with an oxide layer of 50% Ac and 50% Ge", "family": "dipole layers between amorphous silica and largely crystalline hafnia", "design": {"dopant": "Ge", "codopant": "Ac", "share": 50}, "added_cations_1e14_per_cm2": {"Ac": 3.63, "Ge": 3.63}, "method": "Learned potentials made this structure. NEP89 quenched the two films, and PET-MAD relaxed them, and then, with every mass set to 25 u, melted the middle of the stack at 5000 K, held it at 3200 K for 4.5 ps, cooled it to 1400 K in 9 ps and then to 100 K, and relaxed it. r²SCAN at 500 eV (PAW, Γ point, dipole correction) then relaxed it for up to 12 steps, towards 0.12 eV/Å. Atoms tagged 0 stayed where the potentials put them, and those tagged 2 moved as one body. The undoped stacks' and crystalline oxides' values were calculated beforehand in the DFT code, with the same PAW files. A threshold shift is the vacuum step of a blank, which is the same stack with a layer of HfO₂, less this stack's.", "check_against_measurements": "This method missed its check: for six elements, differences between mean shifts were 0.32 V off, where 0.25 was allowed and predicting no change gives 0.44. That supports a large change's direction, and not its size. The other quantities are unchecked. No measured shift was compared for Ac. No measured shift was compared for Ge.", "limits": "There is no silicon channel, gate metal or fixed charge, and the layer was put at the interface by hand. The potentials have no explicit long-range electrostatics. PET-MAD's energies favour large dipoles more than r²SCAN's do, so it probably exaggerates differences between layers. The slab's free faces can set its gap. The melt's height is fixed by an assumed volume for each oxide, which the added thickness mostly repeats.", "note": "This is one small glass. Its step scatters from glass to glass by 0.6 to 1.2 V, depending on the layer, so only the mean of many is a prediction. A state's shares are as the DFT code divides it among the atoms, and another division would give other shares.", "zero_of_the_shifts": "The blank only adds HfO₂ to HfO₂, which should shift nothing, yet its vacuum step lies 0.26 ± 0.05 V from that of the stack with no layer, for an unknown cause. So the zero of these shifts is unsure by about that much, and those from the blank were mostly more negative than the measured ones.", "threshold_shift_of_all_cells_V": {"mean": -0.442, "standard_error": 0.082, "cells": 124, "mean_from_the_stack_with_no_layer": -0.177}, "r2SCAN": {"vacuum_step_hafnia_less_silica_eV": -0.993, "slab_gap_eV": 3.843, "highest_filled_state_shares": {"Si": 0.0, "O": 0.95, "Hf": 0.03, "Ac": 0.01, "Ge": 0.01}, "lowest_empty_state_shares": {"Si": 0.03, "O": 0.62, "Hf": 0.1, "Ac": 0.09, "Ge": 0.16}, "threshold_shift_V": -0.403, "largest_force_left_eV_per_angstrom": 0.07, "dopants": {"Ac": {"effective_coordination_number": 5.51, "oxygen_bond_angstrom": 2.533, "share_of_its_oxygens_on_Si": 0.32, "share_of_its_oxygens_on_Hf": 0.47}, "Ge": {"effective_coordination_number": 4.41, "oxygen_bond_angstrom": 1.803, "share_of_its_oxygens_on_Si": 0.19, "share_of_its_oxygens_on_Hf": 0.56}}, "Si_O_Si_bridges": 45, "oxygens_on_one_Si": 6, "O_O_bonds": 0}, "structure_from_the_learned_potentials": {"cell_angstrom": [10.5, 10.5, 29.0], "elements": "Si O O Si O O O O O O O O O O Si O O O O Si O Si O Si O O O Si O O Si O Si Si O O O O O Si O O Si Si Si Si Si O O O O O O Si Si O O O Si Si Si Si O O O O O O Si Si O O O O Hf O O Hf Hf O O Hf O O O O O Hf Hf O O Hf Hf O O Hf O O O O O Hf O O O Hf Hf Hf O O Hf O O O Hf O O O O O O O O Hf O Hf Hf Hf Hf O O O O O O O O Hf Hf Hf Hf O O O Ac Ac Ge O O O Ge Ac O O O Ge O Ac O Ge O O O O O O", "tags": "1001111100110100100000001010110110011001000101000001100100111100111110012212212222211111122211212111212122211212122211221122112121112212122211111111111111111111111111", "positions_angstrom": [[5.418, 5.107, 9.641], [6.033, 1.217, 6.13], [3.886, 8.082, 8.446], [3.178, 5.2, 11.494], [0.706, 2.115, 11.411], [6.868, 5.847, 13.153], [10.182, 0.415, 9.654], [6.29, 3.799, 9.929], [4.447, 2.524, 7.857], [1.002, 2.716, 5.094], [2.825, 3.707, 12.038], [7.511, 1.802, 10.711], [8.086, 0.843, 7.816], [1.406, 7.726, 9.537], [3.244, 1.565, 8.387], [6.092, 9.52, 7.662], [0.17, 5.331, 9.414], [9.304, 9.105, 7.865], [6.905, 5.936, 5.859], [1.547, 9.244, 5.697], [5.449, 5.414, 8.109], [9.769, 4.477, 8.326], [0.288, 3.91, 7.226], [2.596, 6.413, 5.82], [6.402, 0.002, 12.249], [10.462, 9.365, 5.418], [7.877, 9.848, 10.057], [6.982, 0.121, 6.833], [1.794, 6.009, 11.462], [3.848, 4.982, 10.045], [2.14, 1.703, 5.708], [6.664, 3.289, 13.662], [5.79, 6.473, 12.158], [4.805, 9.402, 8.634], [7.857, 9.764, 5.764], [8.876, 3.432, 9.184], [3.875, 9.402, 12.77], [8.753, 5.523, 7.636], [1.642, 5.239, 5.222], [2.316, 2.306, 11.361], [5.622, 3.816, 5.958], [9.032, 7.354, 5.801], [8.516, 5.862, 6.072], [7.717, 0.356, 11.335], [4.952, 2.414, 6.306], [0.046, 0.612, 11.24], [9.152, 8.893, 6.23], [4.192, 6.049, 5.801], [2.104, 0.169, 5.156], [2.278, 7.878, 5.115], [9.487, 4.816, 5.211], [2.841, 2.026, 9.871], [1.201, 10.13, 11.803], [5.515, 5.344, 6.473], [2.284, 7.912, 8.198], [5.058, 9.462, 10.263], [2.138, 6.531, 7.375], [2.01, 1.713, 7.344], [8.888, 10.318, 8.848], [0.612, 6.564, 10.378], [7.725, 4.415, 13.226], [7.776, 3.341, 10.376], [3.814, 0.082, 8.224], [1.738, 9.137, 7.301], [8.267, 4.141, 11.685], [9.164, 0.39, 12.1], [6.046, 6.284, 10.573], [3.092, 1.339, 12.407], [5.24, 9.392, 11.869], [0.465, 4.179, 5.636], [3.65, 2.209, 5.359], [5.892, 8.04, 12.476], [7.286, 10.004, 23.84], [2.039, 2.993, 23.857], [7.49, 8.177, 19.794], [2.039, 9.998, 23.845], [4.482, 6.49, 23.906], [2.488, 8.368, 19.781], [5.911, 2.994, 22.366], [9.726, 2.997, 23.903], [7.286, 3.001, 23.834], [0.666, 9.999, 22.374], [9.728, 6.501, 23.897], [2.49, 3.195, 15.317], [3.091, 6.51, 20.073], [8.757, 9.853, 19.946], [0.994, 2.868, 20.207], [5.096, 2.657, 18.384], [7.399, 4.847, 19.761], [2.038, 6.501, 23.856], [4.482, 2.988, 23.901], [0.668, 3.0, 22.383], [1.632, 1.549, 16.203], [1.115, 1.126, 18.154], [10.051, 4.748, 22.088], [5.004, 9.908, 18.323], [2.075, 8.246, 21.894], [0.727, 7.937, 18.939], [5.698, 4.756, 18.417], [3.0, 5.075, 17.49], [7.323, 8.248, 21.889], [9.95, 6.474, 18.199], [10.049, 8.25, 22.082], [0.645, 5.104, 19.137], [2.078, 4.751, 21.901], [8.581, 8.249, 23.471], [3.33, 1.241, 23.479], [7.667, 1.175, 19.796], [5.237, 9.544, 16.168], [7.324, 4.756, 21.885], [2.391, 1.237, 19.724], [4.482, 9.991, 23.904], [8.725, 6.517, 19.891], [9.728, 9.999, 23.897], [8.578, 1.248, 23.468], [7.322, 1.249, 21.882], [8.738, 4.697, 18.118], [6.26, 6.514, 20.328], [10.05, 1.252, 22.084], [4.795, 1.242, 22.082], [1.384, 8.963, 14.042], [6.342, 1.104, 18.189], [4.8, 4.745, 22.091], [3.33, 8.24, 23.479], [6.173, 2.903, 20.14], [2.432, 4.723, 19.799], [8.578, 4.748, 23.471], [10.26, 9.893, 18.558], [5.912, 9.994, 22.371], [9.169, 1.264, 18.346], [4.293, 5.86, 12.482], [0.13, 0.952, 14.984], [2.074, 1.253, 21.894], [4.798, 8.242, 22.088], [5.148, 6.489, 16.005], [7.288, 6.5, 23.85], [5.011, 3.47, 16.415], [0.669, 6.499, 22.379], [5.917, 6.495, 22.376], [3.334, 4.742, 23.484], [10.073, 3.126, 18.695], [3.697, 1.198, 17.82], [3.607, 10.119, 19.946], [3.531, 3.015, 19.65], [7.073, 8.109, 15.983], [0.022, 6.526, 13.679], [0.047, 9.702, 15.074], [0.725, 3.374, 16.916], [2.25, 5.842, 14.815], [6.216, 9.992, 20.195], [1.689, 4.751, 16.126], [4.542, 2.514, 14.223], [0.799, 9.534, 16.657], [9.221, 8.653, 14.733], [1.017, 10.099, 20.195], [4.751, 5.142, 16.979], [2.856, 0.465, 14.814], [3.21, 8.199, 15.733], [8.632, 3.069, 20.104], [2.387, 10.306, 13.147], [6.292, 8.325, 18.203], [8.895, 8.264, 17.797], [10.032, 7.072, 11.414], [0.351, 6.006, 16.444], [8.988, 4.832, 14.108], [3.449, 8.527, 18.003]]}, "structure_after_r2SCAN": {"cell_angstrom": [10.5, 10.5, 29.0], "elements": "Si O O Si O O O O O O O O O O Si O O O O Si O Si O Si O O O Si O O Si O Si Si O O O O O Si O O Si Si Si Si Si O O O O O O Si Si O O O Si Si Si Si O O O O O O Si Si O O O O Hf O O Hf Hf O O Hf O O O O O Hf Hf O O Hf Hf O O Hf O O O O O Hf O O O Hf Hf Hf O O Hf O O O Hf O O O O O O O O Hf O Hf Hf Hf Hf O O O O O O O O Hf Hf Hf Hf O O O Ac Ac Ge O O O Ge Ac O O O Ge O Ac O Ge O O O O O O", "tags": "1001111100110100100000001010110110011001000101000001100100111100111110012212212222211111122211212111212122211212122211221122112121112212122211111111111111111111111111", "positions_angstrom": [[5.444, 5.002, 9.619], [6.033, 1.217, 6.13], [3.886, 8.082, 8.446], [3.189, 5.111, 11.484], [0.778, 2.027, 11.485], [6.748, 5.61, 13.148], [10.186, 0.458, 9.621], [6.33, 3.694, 9.853], [4.447, 2.524, 7.857], [1.002, 2.716, 5.094], [2.848, 3.63, 12.023], [7.563, 1.739, 10.708], [8.086, 0.843, 7.816], [1.409, 7.723, 9.53], [3.244, 1.565, 8.387], [6.092, 9.52, 7.662], [0.198, 5.316, 9.364], [9.304, 9.105, 7.865], [6.905, 5.936, 5.859], [1.547, 9.244, 5.697], [5.449, 5.414, 8.109], [9.769, 4.477, 8.326], [0.288, 3.91, 7.226], [2.596, 6.413, 5.82], [6.464, -0.087, 12.242], [10.462, 9.365, 5.418], [7.927, 9.802, 10.048], [6.982, 0.121, 6.833], [1.802, 5.91, 11.372], [3.894, 4.863, 10.05], [2.14, 1.703, 5.708], [6.698, 2.957, 13.483], [5.815, 6.361, 12.104], [4.805, 9.402, 8.634], [7.857, 9.764, 5.764], [8.909, 3.398, 9.167], [3.96, 9.163, 12.55], [8.753, 5.523, 7.636], [1.642, 5.239, 5.222], [2.399, 2.205, 11.419], [5.622, 3.816, 5.958], [9.032, 7.354, 5.801], [8.516, 5.862, 6.072], [7.792, 0.299, 11.33], [4.952, 2.414, 6.306], [0.104, 0.56, 11.206], [9.152, 8.893, 6.23], [4.192, 6.049, 5.801], [2.104, 0.169, 5.156], [2.278, 7.878, 5.115], [9.487, 4.816, 5.211], [2.857, 1.964, 9.886], [1.27, 10.014, 11.594], [5.515, 5.344, 6.473], [2.284, 7.912, 8.198], [5.198, 9.414, 10.206], [2.138, 6.531, 7.375], [2.01, 1.713, 7.344], [8.903, 10.325, 8.84], [0.625, 6.537, 10.34], [7.657, 4.203, 13.207], [7.811, 3.279, 10.355], [3.814, 0.082, 8.224], [1.738, 9.137, 7.301], [8.287, 4.085, 11.665], [9.234, 0.312, 12.085], [6.116, 6.159, 10.538], [3.174, 1.156, 12.391], [5.377, 9.241, 11.786], [0.465, 4.179, 5.636], [3.65, 2.209, 5.359], [6.098, 7.925, 12.402], [7.496, 9.521, 23.461], [2.248, 2.51, 23.478], [7.664, 7.698, 19.392], [2.248, 9.515, 23.466], [4.691, 6.007, 23.527], [2.678, 7.907, 19.385], [6.12, 2.51, 21.987], [9.935, 2.514, 23.524], [7.495, 2.517, 23.454], [0.875, 9.515, 21.995], [9.937, 6.017, 23.518], [2.811, 2.677, 15.076], [3.264, 6.05, 19.687], [8.934, 9.38, 19.602], [1.175, 2.395, 19.849], [5.245, 2.223, 18.083], [7.618, 4.372, 19.392], [2.248, 6.017, 23.477], [4.692, 2.505, 23.522], [0.877, 2.516, 22.004], [1.868, 1.113, 15.952], [1.214, 0.697, 17.855], [10.261, 4.265, 21.709], [5.173, 9.442, 17.895], [2.284, 7.763, 21.515], [0.896, 7.464, 18.609], [5.875, 4.302, 18.132], [3.222, 4.556, 17.174], [7.532, 7.764, 21.51], [10.147, 5.989, 17.852], [10.259, 7.766, 21.703], [0.814, 4.635, 18.838], [2.287, 4.267, 21.522], [8.79, 7.765, 23.092], [3.54, 0.758, 23.1], [7.824, 0.689, 19.409], [5.43, 9.236, 15.771], [7.534, 4.273, 21.506], [2.554, 0.771, 19.372], [4.691, 9.507, 23.525], [8.913, 6.029, 19.54], [9.937, 9.515, 23.518], [8.787, 0.765, 23.089], [7.531, 0.766, 21.503], [8.93, 4.203, 17.756], [6.458, 6.053, 19.949], [10.26, 0.768, 21.705], [5.004, 0.758, 21.703], [1.485, 8.568, 13.691], [6.464, 0.667, 17.814], [5.009, 4.261, 21.712], [3.54, 7.757, 23.1], [6.371, 2.417, 19.794], [2.62, 4.259, 19.418], [8.787, 4.265, 23.092], [10.416, 9.406, 18.219], [6.122, 9.511, 21.992], [9.282, 0.769, 17.948], [4.25, 5.97, 12.382], [0.374, 0.549, 14.63], [2.284, 0.77, 21.515], [5.008, 7.759, 21.709], [5.288, 6.052, 15.71], [7.497, 6.016, 23.471], [5.309, 3.022, 16.14], [0.878, 6.016, 22.0], [6.126, 6.011, 21.997], [3.543, 4.258, 23.105], [10.251, 2.616, 18.327], [3.796, 0.816, 17.387], [3.8, 9.676, 19.534], [3.707, 2.528, 19.368], [7.241, 7.636, 15.573], [0.084, 6.105, 13.516], [0.194, 9.315, 14.75], [0.915, 2.923, 16.563], [2.404, 5.357, 14.455], [6.404, 9.518, 19.811], [1.952, 4.244, 15.77], [5.031, 1.513, 14.312], [0.894, 9.07, 16.343], [9.347, 8.286, 14.438], [1.217, 9.614, 19.832], [4.97, 4.682, 16.661], [2.989, -0.089, 14.647], [3.345, 7.704, 15.302], [8.829, 2.575, 19.737], [2.445, 10.031, 12.944], [6.431, 7.876, 17.815], [9.04, 7.759, 17.484], [10.016, 6.986, 11.358], [0.622, 5.534, 16.158], [8.834, 4.655, 14.183], [3.597, 8.093, 17.589]]}, "run_times": ["melt and quench of 2 cells with the learned potential PET-MAD, 64 runs (166 atoms): 2,563 to 6,130 s each on 4 vCPUs (AMD EPYC, Intel Xeon).", "r²SCAN relaxation, 128 runs (166 atoms): 280 to 3,673 s each on 16 vCPUs (AMD EPYC, Intel Xeon).", "HSE06 single point, 4 runs (166 atoms): 729 to 1,142 s each on 16 vCPUs (AMD EPYC)."]}